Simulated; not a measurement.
{"formula": "MgCr2S4", "space_group": "P-3m1", "property": "band gap", "method": {"name": "HSE06, without phonons or spin–orbit coupling", "program": "dft", "known_error": "In our tests on 44 magnetic insulators of 3d metals, HSE06 missed the measured gap, mostly an edge of absorption, by 0.7 eV on average, and was usually too wide."}, "notes": ["The least direct gap is taken within one spin.", "HSE06's band edges were sought on its k-mesh, at points where the ground state's bands lie at or near their edges, and where its own levels pointed to a narrower gap. So a place that symmetry doesn't fix is usually taken from those bands, and is only rough.", "HSE06 can open a false gap in a magnetic chalcogenide, pnictide or intermetallic compound of V, Cr, Fe, Co or Ni that is really a metal, or make a real gap far too wide: in one of our tests three times the measured one.", "Coordinates of k are in the reciprocal axes of the conventional cell.", "The remaining notes are on the crystal's structure and ground state.", "r²SCAN+rVV10 can choose the wrong magnetic order, or give one to a crystal that really has none."], "caution": "The crystal's structure or ground state is in some doubt; see the notes after the results.", "structure": {"cell": {"a": 3.493, "c": 11.562}, "sites": [["Mg", "1a", 0, 0, 0], ["Cr", "2c", 0, 0, 0.2682], ["S", "2d", "1/3", "2/3", 0.1348], ["S", "2d", "1/3", "2/3", 0.6281]], "relaxed_in": "r²SCAN+rVV10", "starting_structure": "a calculated one from the Materials Project"}, "values": {"band_gap_eV": 1.52, "gap_type": "indirect", "valence_top_at": "Γ", "conduction_bottom_at": "near k = (0.31, 0.29, 0.11)", "least_direct_gap_eV": 2.4, "least_direct_gap_at": "near k = (0, 0.26, 0.37)"}, "ground_state": {"method": "r²SCAN+rVV10", "program": "dft", "energy_above_hull_meV_per_atom": 89, "band_gap_eV": 0.78, "magnetic_order": "ferromagnetic", "kind_of_order_is_decided_in_this_method": false}, "notes_on_the_results": {"notes": ["Both edges belong to the majority spin.", "The remaining notes are on the crystal's structure and ground state.", "The crystal lies 89 meV per atom above another structure of this formula, one from the Materials Project in space group Fd-3m.", "The magnetic order is undecided, since the lowest states are too close to rank with confidence.", "The gap depends on the order: in r²SCAN+rVV10 and on the same k-points, another state, with opposed spins and no net moment, has a gap that is 0.06 eV wider."]}, "run_times": {"this_property": ["HSE06 single point with band energies (7 atoms, 72 k-points, bands at 5 k-points, spin-polarised): 19 s on 16 vCPUs (AMD EPYC)."]}}